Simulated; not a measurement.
{"formula": "C17H16N4O2", "space_group": "P-1", "property": "refractive index and optical absorption", "method": {"name": "r²SCAN+rVV10 by independent particles, moved to HSE06's gap, without excitons, local fields, phonons or spin–orbit coupling", "program": "dft", "known_error": "In our tests on three crystals of molecules or rare-gas atoms the refractive index was 6 to 9% too high, partly because their relaxed cells are denser than the measured ones."}, "notes": ["Local fields, which are strong in a molecule or a molecular ion, would lower the index most along its bonds, and can halve the birefringence, though they hardly changed a carbonate's.", "The onsets rest on HSE06's gap, which is too narrow in such crystals, and leave out excitons, which lower a real edge and so take back much of that error, or reverse it. In our two tests, that gap lay 0.3 and 0.4 eV above the measured edge of absorption.", "Coordinates of k are in the reciprocal axes of the conventional cell.", "The remaining notes are on the crystal's structure and ground state.", "In a crystal of molecules, the gap in r²SCAN+rVV10 was typically 35 to 45% narrower than by G₀W₀ in our tests."], "caution": "The crystal's structure or ground state is in some doubt; see the notes after the results.", "values": {"refractive_index_at_long_wavelengths": 1.76, "electronic_permittivity": 3.08, "refractive_index_at_589_nm": 1.8, "refractive_index_at_589_nm_by_polarisation": {"at 44° from a": 1.65, "at 43° from c": 1.81, "at 36° from b": 1.92}, "birefringence_at_long_wavelengths": 0.248, "birefringence_at_589_nm": 0.271, "abbe_number": 26, "onset_of_direct_absorption_at_1_per_μm_eV": 5.2, "onset_above_band_gap_eV": 0.32, "onset_of_direct_absorption_at_10_per_μm_eV": 5.35, "direct_absorption_at_589_nm_per_μm": 0, "efficiency_of_an_ideal_solar_cell_0.5_μm_thick_by_direct_absorption_percent": 0.0}, "structure": {"cell": {"a": 4.749, "b": 12.951, "c": 13.659, "alpha": 120.85, "beta": 90.42, "gamma": 91.98}, "sites": [["C", "2i", 0.0508, 0.1283, 0.3584], ["C", "2i", 0.0479, 0.3187, 0.5338], ["C", "2i", 0.0629, 0.6287, 0.8558], ["C", "2i", 0.113, 0.8281, 0.9739], ["C", "2i", 0.152, 0.2041, 0.4694], ["C", "2i", 0.1556, 0.6435, 0.5131], ["C", "2i", 0.1535, 0.8342, 0.6887], ["C", "2i", 0.2189, 0.2514, 0.1666], ["C", "2i", 0.2296, 0.2933, 0.8546], ["C", "2i", 0.2577, 0.1695, 0.7959], ["C", "2i", 0.2572, 0.7195, 0.625], ["C", "2i", 0.3471, 0.4976, 0.8841], ["C", "2i", 0.3866, 0.3651, 0.8245], ["C", "2i", 0.3953, 0.8119, 0.3227], ["C", "2i", 0.4245, 0.688, 0.264], ["C", "2i", 0.4435, 0.1166, 0.7066], ["C", "2i", 0.4744, 0.6737, 0.6718], ["H", "2i", 0.1319, 0.0393, 0.3073], ["H", "2i", 0.124, 0.3785, 0.6209], ["H", "2i", 0.0806, 0.3335, 0.9227], ["H", "2i", 0.1303, 0.1145, 0.819], ["H", "2i", 0.2128, 1.0072, 0.0726], ["H", "2i", 0.2365, 0.5543, 0.4616], ["H", "2i", 0.23, 0.8937, 0.7758], ["H", "2i", 0.312, 0.1752, 0.506], ["H", "2i", 0.2467, 0.8521, 0.3911], ["H", "2i", 0.2785, 0.534, 0.9715], ["H", "2i", 0.3001, 0.6319, 0.2866], ["H", "2i", 0.426, 0.9091, 0.0914], ["H", "2i", 0.3463, 0.3589, 0.3845], ["H", "2i", 0.3872, 0.5992, 0.6801], ["H", "2i", 0.4599, 0.0196, 0.6595], ["H", "2i", 0.5375, 0.5478, 0.8855], ["O", "2i", 0.1273, 0.5158, 0.8203], ["O", "2i", 0.4263, 0.2295, 0.2186], ["N", "2i", 0.1055, 0.1525, 0.0769], ["N", "2i", 0.1454, 0.3639, 0.2069], ["N", "2i", 0.2017, 0.718, 0.9444], ["N", "2i", 0.2484, 0.9239, 0.0605]], "relaxed_in": "r²SCAN+rVV10", "starting_structure": "a measured one from the Crystallography Open Database"}, "ground_state": {"method": "r²SCAN+rVV10", "program": "dft", "energy_above_hull_meV_per_atom": 191, "magnetic_order": "none"}, "notes_on_the_results": {"notes": ["Every transition is moved up by 0.78 eV, which makes the least direct gap 5.08 eV, as in HSE06. The band gap in HSE06 is 4.88 eV, and without phonons nothing is absorbed between the two.", "The transition across r²SCAN+rVV10's least direct gap, at the zone-boundary point k = (0.5, −0.5, 0.5), is forbidden or nearly so: its Kane energy 2|p|²/m is under 0.01 eV. The first transition at that point whose mean Kane energy is 1 eV or more lies 0.19 eV higher.", "Some polarisation reaches 1 per μm at 5.11 eV, and at 5.30 eV all of them do, a spread of 0.20 eV. The first polarisation lies at 31° from a and the last at 43° from b, 88° apart. In between, the strongest absorption falls back to 1.4 per μm, at 5.18 eV.", "Up to 12 eV, the mean ε₂, smoothed by 0.1 eV, has a peak of 7.5 at 6.0 eV.", "The remaining notes are on the crystal's structure and ground state.", "Its volume ends 11% smaller and its cell's a ends 9% shorter than in the measured structure from which it began. The calculation leaves out thermal and zero-point expansion."]}, "run_times": {"this_property": ["HSE06 single point with band energies (78 atoms, 12 k-points, bands at 6 k-points): 50 s on 32 vCPUs (Intel Xeon).", "r²SCAN+rVV10 single point with independent-particle optics (78 atoms, 24 k-points, 12-point k-mesh for the optics, 296 bands, k·p interpolation between the k-points): 1.8 min on 16 vCPUs (Intel Xeon).", "r²SCAN+rVV10 single point with independent-particle optics (78 atoms, 24 k-points, 1 k-point for the optics, 115 empty bands): 45 s on 16 vCPUs (Intel Xeon).", "Together these used 68 vCPU-minutes."]}}